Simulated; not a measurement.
{"formula": "Bi14WO24", "space_group": "I4/m", "property": "relaxed structure and formation energy", "method": {"name": "r²SCAN", "program": "dft", "known_error": "On oxides and halides in our tests, it missed measured formation enthalpies by 0.07 eV per atom and volumes by 1% on average. Its competing phases and elements may have used any of our builds. Put on one zero, their energies agreed within 0.13 meV per atom in nine of ten, but about one magnetic run in fifty ended in another state."}, "notes": ["The hull is built from a list of measured and predicted phases of these elements, in the same method. Most of those were relaxed by a learned potential and then loosely by DFT, which in a few left the potential's cell as it was.", "In our tests the cohesive energies of 22 transition metals missed by 0.4 eV per atom on average, and a compound carries its elements' errors in proportion.", "Without spin–orbit coupling, which lowers free atoms of Tl, Pb, Bi and Po, the cohesive energy is too high.", "The states at the Fermi level are averaged over about 0.1 eV.", "A label such as Bi1 counts that element's sites, in the structure's order.", "The formation energy is relative to rhombohedral Bi, bcc W and O₂ molecules.", "The relaxed crystal is itself among the listed phases, one from the Materials Project.", "Without a U, r²SCAN can turn an insulating oxide or halide with moments into a metal.", "r²SCAN can give a metal moments that are too large, or that the real one lacks, and can choose the wrong order."], "caution": "Some of these results are doubtful; see the notes after them.", "values": {"formation_energy_eV_per_atom": -1.292, "energy_above_hull_meV_per_atom": 121, "cohesive_energy_eV_per_atom": 4.06, "band_gap_eV": 0.0, "states_at_fermi_level_per_eV_per_atom": 0.21, "unenhanced_sommerfeld_coefficient_mJ_per_K2_per_mol_of_atoms": 0.5, "density_g_per_cm3": 9.09, "volume_Å3_per_atom": 16.36, "magnetic_order": "ferrimagnetic", "kind_of_order_is_decided_in_this_method": false, "net_moment_μB_per_formula_unit": 0.0, "formation_energy_with_spin_orbit_eV_per_atom": -1.128, "band_gap_with_spin_orbit_eV": 0.0, "states_at_fermi_level_with_spin_orbit_per_eV_per_atom": 0.22, "dimensions_of_bonding": 3, "is_polar": false, "nearest_neighbours_Å": {"W–O": 1.86, "Bi–O": 2.08}, "neighbours": {"Bi1": "8 O (4 at 2.31 and 4 at 2.77 Å)", "Bi2": "7 O at 2.20 to 2.73 Å", "Bi3": "5 O at 2.08 to 2.69 Å", "W": "4 O at 1.86 Å [WO₄ square]", "O1 and O3": "4 Bi (2 at 2.08 to 2.23 and 2 at 2.69 to 2.77 Å, the nearest two 135 to 136° apart)", "O2": "1 W at 1.86 Å and 1 Bi at 2.36 Å (W–O–Bi 161°)", "O4": "4 Bi at 2.20 to 2.46 Å"}, "shortest_distances_of_other_pairs_Å": {"Bi–Bi": 3.68, "Bi–W": 3.95}, "lowest_mixture_of_other_formulas": [{"formula": "Bi2O3", "space_group": "P2_1/c", "share_of_atoms": 0.769, "formation_energy_eV_per_atom": -1.284, "structure_is_from": "the Materials Project"}, {"formula": "Bi2WO6", "space_group": "Pca2_1", "share_of_atoms": 0.231, "formation_energy_eV_per_atom": -1.844, "structure_is_from": "the Materials Project"}], "energy_above_that_mixture_meV_per_atom": 121}, "structure": {"cell": {"a": 8.646, "c": 17.071}, "sites": [["Bi", "4e", 0, 0, 0.3437], ["Bi", "8h", 0.2033, 0.436, 0], ["Bi", "16i", 0.1092, 0.705, 0.1675], ["W", "2a", 0, 0, 0], ["O", "8g", 0, 0.5, 0.1184], ["O", "8h", 0.0527, 0.2082, 0], ["O", "16i", 0.0795, 0.2549, 0.2544], ["O", "16i", 0.1368, 0.1771, 0.4182]], "relaxed_in": "r²SCAN", "before_relaxation": {"source": "a calculated one from the Materials Project", "space_group": "I4/m", "cell": {"a": 8.761, "c": 17.153}, "sites": [["Bi", "4e", 0, 0, 0.3405], ["Bi", "8h", 0.2033, 0.4364, 0], ["Bi", "16i", 0.114, 0.7036, 0.1665], ["W", "2a", 0, 0, 0], ["O", "8g", 0, 0.5, 0.1153], ["O", "8h", 0.0257, 0.2157, 0], ["O", "16i", 0.0789, 0.2485, 0.2528], ["O", "16i", 0.1304, 0.1819, 0.4184]]}}, "notes_on_the_results": {"notes": ["DFT reaches this structure both by itself and after a learned potential has taken the relaxation's first steps. No distortion of lower symmetry was looked for, except any that an order of spins or orbitals brings, so the crystal may be unstable against one.", "The values with spin–orbit coupling rest on a further run, with no atom moved and the spins started along c. All the others leave it out. In our tests on four compounds of Pb, formation energies lay 0.12 eV per atom below measured enthalpies on average without the coupling, and 0.03 below with it. The coupling's change in the states at the Fermi level is only rough, above all near a band's edge, since its tetrahedra aren't corrected for the bands' curvature.", "Through its 8 O, Bi1 shares edges with 12 Bi. Through its 7 O, Bi2 shares edges with 7 Bi, and corners with 4 Bi and 1 W. Through its 5 O, Bi3 shares edges with 4 Bi, and corners with 7 Bi (Bi–O–Bi 102 to 136°). Through its 4 O, W shares corners with 4 Bi.", "Another structure of this formula, one from the Materials Project in space group P1, lies 116 meV per atom below the crystal. That structure has a formation energy of −1.408 eV per atom and 17.1 Å³ per atom, and is listed with 39 atoms in its primitive cell. On its own mesh of k-points, that structure's gap is 3.2 eV in r²SCAN.", "The magnetic order is undecided, since the lowest states are too close to rank with confidence.", "A distortion to a lower symmetry strains the crystal by up to 0.5% and shifts atoms by up to 0.05 Å, which is averaged out in the structure that is given.", "Any gap is under 0.05 eV. Its Fermi level lies about 0.1 eV below a gap of about 0.9 eV, with 1 hole between them for every 39 atoms."]}, "run_times": {"relaxation_and_ground_state": ["The learned potential PET-MAD, first guess at the structure, which DFT may not use (39 atoms): 17 s on 4 vCPUs (AMD EPYC).", "r²SCAN single point, 21 runs: from 8 s (39 atoms, 16 k-points, spin-polarised, light settings) to 3.5 min (78 atoms, 64 k-points, spin-polarised) on 16 vCPUs, summing to 17 min.", "r²SCAN single point (39 atoms, 32 k-points, light settings): 12 s on 4 vCPUs (AMD EPYC).", "r²SCAN relaxation, 5 runs (39 atoms): from 30 s (75 k-points, 7 steps) to 5.2 min (72 k-points, spin-polarised, 14 steps) on 16 vCPUs, summing to 9.7 min.", "r²SCAN single point with band energies, 2 runs (39 atoms, 128 k-points, spin-polarised): 2.4 min (bands at 123 k-points) and 3.6 min (bands at 39 k-points) on 16 vCPUs.", "r²SCAN single point with density of states (39 atoms, 32 k-points, 256-point k-mesh for the density of states, spin-polarised): 3.2 min on 16 vCPUs (Intel Xeon).", "r²SCAN+SOC single point with density of states (39 atoms, 32 k-points, 256-point k-mesh for the density of states): 4.8 min on 16 vCPUs (Intel Xeon).", "Together these used 11 vCPU-hours."]}}